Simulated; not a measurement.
{"formula": "SrZn13", "space_group": "Fm-3c", "property": "orbital make-up of the electronic states", "method": {"name": "r²SCAN, with Löwdin's projections of the states", "program": "our DFT code", "known_error": "In our tests on 61 crystals, our DFT code and VASP agreed within 0.05 eV on a centre and 1 point on a share nine times in ten, but another choice of orbitals often changes a share by 10 to 60% of itself, and typically moves a centre by 0.1 eV, or by 0.3 for an early metal's d and 0.7 for a metal's p."}, "notes": ["Our DFT code projects the states on free atoms' orbitals, made orthogonal by Löwdin's method, and our own script averages over energy, so counts and shares are approximate.", "A shell's centre is the mean energy of the middle 80% of its filled states, over all its element's atoms, and its marks are the means around their 10% and 90% points. Its count includes its share of the bonds, so a formally empty shell has one too.", "In our tests against measurement (in arXiv:1505.05245 and arXiv:2007.11150), r²SCAN put the d states of Zn and Cd 1.6 to 3.2 eV too high.", "Energies are from the Fermi level, and states are counted down to −17 eV. A shell may have gaps between its marks, so its centre is a mean and needn't be a level. Weight in a distant band can pull a mark far out, and the centre too.", "Densities of states are of both spins, and are converged to about 5%, except beside narrow peaks and in dips. Those at the Fermi level are averaged over about 0.1 eV, so beside a steep edge they take in its tail.", "The empty d shell of Sr is projected on for the shares, and not for the counts.", "The d shell of Sr is wide enough to take in part of the neighbours' states, so its weight at the Fermi level can be too high."], "caution": "Some of these results are doubtful; see the notes after them.", "structure": {"cell": {"a": 12.094}, "sites": [["Sr", "8a", 0.25, 0.25, 0.25], ["Zn", "8b", 0, 0, 0], ["Zn", "96i", 0, 0.1198, 0.1791]], "relaxed_in": "r²SCAN", "starting_structure": "a measured one from the Crystallography Open Database"}, "values": {"filled_shells": {"Zn 3d": {"electrons_per_atom": 10.0, "centre_eV": -8.08, "lower_mark_eV": -8.9, "upper_mark_eV": -7.5}}, "states_at_the_fermi_level_per_eV_per_atom": 0.15, "mean_states_per_eV_per_atom_in_ranges_from_the_fermi_level": {"−1.5 to 0 eV": 0.23, "−0.3 to 0 eV": 0.11, "0 to 0.3 eV": 0.24, "0 to 1.5 eV": 0.24}, "shares_at_the_fermi_level_percent": {"Sr 4d": 21, "Zn 3d": 3, "the rest": 76}, "states_at_the_fermi_level_per_eV_per_atom_of_its_element": {"Sr 4d": 0.44, "Zn 3d": 0.004}}, "ground_state": {"method": "r²SCAN", "program": "our DFT code", "energy_above_hull_meV_per_atom": 2, "magnetic_order": "none"}, "notes_on_the_results": {"notes": ["Within 1.5 eV of the Fermi level the density of states, per eV and atom and averaged over about 0.1 eV, is highest (0.40) at −1.45 eV. Within 1.5 eV of the Fermi level it is lowest (0.087) at −0.30 eV.", "The rest of the states lies in shells that aren't named, such as most elements' outer s, or in no orbital, as between the atoms. At the Fermi level it is so large that the named shells are a poor description. Most metals' empty p shells aren't projected on, so their neighbours' counts and shares take in part of that weight."]}, "run_times": {"this_property": ["Our DFT code, r²SCAN single point with density of states, 2 runs (28 atoms, 5×5×5 k-mesh, 10×10×10 k-mesh for the density of states): 31 to 34 s each on 16 vCPUs (AMD EPYC).", "Of these, the runs added for the analysis of the shells (methods run: r²SCAN) used 9.1 vCPU-minutes.", "Of these, the runs added for the analysis of the Fermi level (methods run: r²SCAN) used 8.3 vCPU-minutes.", "A calculation may also rest on runs that weren't added for it."]}}